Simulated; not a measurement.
{"formula": "CuSnSbS4", "space_group": "Imma", "property": "surface energy and work function", "of": {"face": "(1 1 0)", "terminations": ["half a plane of Cu, with SnSbS4 at 1.34 Å beneath it as cut", "half a plane of Cu, with SnSbS4 at 1.34 Å beneath it as cut"]}, "method": {"name": "r²SCAN on a slab", "program": "dft", "known_error": "In our r²SCAN tests, work functions were 0.2 eV too low on average and up to 0.7 (37 faces of 16 crystals), and five elements' mean surface energies within 21% of measurement; compounds' are untested."}, "notes": ["The surface stress is rough: in our test on one face of a metal, it went from 0.8 to 1.9 N/m with the mesh and the thickness.", "The cut leaves half of one plane on each side, and a face that ends in a whole plane can have very different values.", "The cut breaks 3.5 Cu–S (2.29 to 2.34 Å), 3.5 Sb–S (2.72 Å) and 3.5 Sn–S (2.64 Å) bonds per nm², for the two new faces together.", "The slab's two sides end in the same planes, but their atoms may lie differently, so its energy and stress are their means, and any pair of numbers has one for each.", "The slab is bare and stoichiometric. A learned potential (PET-OMat) chose its cut and starting positions, from which r²SCAN relaxed it, with its middle held. A reconstruction may have been missed, and no other thickness was tried.", "The values leave out spin–orbit coupling.", "The remaining notes are on the crystal's structure and ground state.", "r²SCAN puts Cu's and Ag's filled d levels too high, so such a compound's gap is typically 0.6 to 1.1 eV too narrow, and can close."], "caution": "Some of these results are doubtful; see the notes after them.", "structure": {"cell": {"a": 7.512, "b": 7.683, "c": 10.589}, "sites": [["Cu", "4e", 0, 0.25, 0.6316], ["Sn", "4a", 0, 0, 0], ["Sb", "4c", 0.25, 0.25, 0.25], ["S", "8h", 0, 0.0059, 0.7557], ["S", "8i", 0.2415, 0.25, 0.9916]], "relaxed_in": "r²SCAN", "starting_structure": "a calculated one from the Alexandria database", "slab": {"atoms": 56, "thickness_A": 10.7, "surface_cell": {"a": 7.54, "b": 15.09, "gamma": 90.8}}}, "values": {"mean_surface_energy_J_per_m2": 0.28, "work_function_eV": null, "mean_tensile_surface_stress_averaged_over_directions_N_per_m": -0.1, "outer_atoms_move_out_from_slab_middle_A": [{"Cu": -1.25}, {"Cu": -1.62}]}, "ground_state": {"method": "r²SCAN", "program": "dft", "energy_above_hull_meV_per_atom": 64, "magnetic_order": "none"}, "notes_on_the_results": {"notes": ["The crystal has next to no gap, but the slab has one of 0.22 eV, and its Fermi level is taken at the middle of that. So its levels are unreliable, and aren't given as values.", "Relaxing forms new Cu–S bonds of 2.31 Å in place of severed ones.", "It moves Cu atoms by up to 2.1 Å, so the values are of a face that has rearranged, and may no longer end as it was cut.", "The atoms of so soft a crystal can stay where the learned potential left them, with forces under the limit, so the outer atoms' moves are unsure.", "Another cut of this face gives 0.3 J/m², as the mean of its two sides."]}, "run_times": {"this_property": ["The learned potential PET-OMat, first guess at the structure, which DFT may not use (14 atoms): 11 s on 4 vCPUs (Intel Xeon).", "The learned potential PET-OMat, screening and relaxations of candidate slabs, 3 runs (at most 112 atoms): from 73 s (1 face) to 6.7 min (12 faces) on 16 vCPUs (AMD EPYC), summing to 9.2 min.", "r²SCAN relaxation in a fixed cell, 5 runs (cell with vacuum): from 34 s (28 atoms, 25 k-points, 5 steps) to 3.5 min (56 atoms, 15 k-points, 10 steps) on 16 vCPUs (AMD EPYC), summing to 7.9 min.", "r²SCAN single point, 10 runs: from 36 s (14 atoms, 832 k-points) to 2.2 min (56 atoms, 40 k-points, cell with vacuum) on 16 vCPUs (AMD EPYC), summing to 15 min.", "r²SCAN single point with band energies, 2 runs (cell with vacuum): 55 s (28 atoms, 64 k-points, bands at 20 k-points) and 3.7 min (56 atoms, 32 k-points, bands at 17 k-points) on 16 vCPUs (AMD EPYC).", "Together these used 9.9 vCPU-hours.", "These runs were for 5 cuts of its faces together."]}}